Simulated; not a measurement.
{"formula": "Nb6CoGa", "space_group": "Pm-3", "property": "orbital make-up of the electronic states", "method": {"name": "r²SCAN, with Löwdin's projections of the states", "program": "our DFT code", "known_error": "In our tests on 61 crystals, our DFT code and VASP agreed within 0.05 eV on a centre and 1 point on a share nine times in ten, but another choice of orbitals often changes a share by 10 to 60% of itself, and typically moves a centre by 0.1 eV, or by 0.3 for an early metal's d and 0.7 for a metal's p."}, "notes": ["Our DFT code projects the states on free atoms' orbitals, made orthogonal by Löwdin's method, and our own script averages over energy, so counts and shares are approximate.", "A shell's centre is the mean energy of the middle 80% of its filled states, over all its element's atoms, and its marks are the means around their 10% and 90% points. Its count includes its share of the bonds, so a formally empty shell has one too.", "Energies are from the Fermi level, and states are counted down to −12 eV, or −17 for Nb 4d, Ga 4s and Ga 4p. A shell may have gaps between its marks, so its centre is a mean and needn't be a level. Weight in a distant band can pull a mark far out, and the centre too.", "Densities of states are of both spins, and are converged to about 5%, except beside narrow peaks and in dips. Those at the Fermi level are averaged over about 0.1 eV, so beside a steep edge they take in its tail.", "The rest of the states lies in shells that aren't named, such as most elements' outer s, or in no orbital, as between the atoms. Most metals' empty p shells aren't projected on, so their neighbours' counts and shares take in part of that weight.", "The remaining notes are on the crystal's structure and ground state.", "r²SCAN puts the magnetic metals Cr, Fe and Co too low in energy beside many of their compounds, so one that has been made can seem unstable, most of all where that element is among its competing phases.", "r²SCAN can give a metal moments that are too large, or that the real one lacks, and can choose the wrong order."], "caution": "The crystal's structure or ground state is in some doubt; see the notes after the results.", "structure": {"cell": {"a": 5.116}, "sites": [["Nb", "6f", 0.2439, 0, 0.5], ["Co", "1a", 0, 0, 0], ["Ga", "1b", 0.5, 0.5, 0.5]], "relaxed_in": "r²SCAN", "starting_structure": "a calculated one from the Alexandria database"}, "values": {"filled_shells": {"Nb 4d": {"electrons_per_atom": 4.3, "centre_eV": -2.09, "lower_mark_eV": -4.0, "upper_mark_eV": -0.5}, "Co 3d": {"electrons_per_atom": 7.6, "centre_eV": -2.37, "lower_mark_eV": -3.6, "upper_mark_eV": -0.9}, "Ga 4s": {"electrons_per_atom": 1.0, "centre_eV": -7.27, "lower_mark_eV": -8.0, "upper_mark_eV": -3.7}, "Ga 4p": {"electrons_per_atom": 2.3, "centre_eV": -2.86, "lower_mark_eV": -4.5, "upper_mark_eV": -1.0}}, "states_at_the_fermi_level_per_eV_per_atom": 1.0, "mean_states_per_eV_per_atom_in_ranges_from_the_fermi_level": {"−1.5 to 0 eV": 1.04, "−0.3 to 0 eV": 0.88, "0 to 0.3 eV": 1.07, "0 to 1.5 eV": 0.81}, "shares_at_the_fermi_level_percent": {"Nb 4d": 80, "Co 3d": 8, "Ga 4p": 3, "the rest": 9}, "states_at_the_fermi_level_per_eV_per_atom_of_its_element": {"Nb 4d": 1.07, "Co 3d": 0.63, "Ga 4s": 0.033, "Ga 4p": 0.25}}, "ground_state": {"method": "r²SCAN", "program": "our DFT code", "energy_above_hull_meV_per_atom": 47, "magnetic_order": "antiferromagnetic", "kind_of_order_is_decided_in_this_method": false}, "notes_on_the_results": {"notes": ["Within 1.5 eV of the Fermi level the density of states, per eV and atom and averaged over about 0.1 eV, is highest (1.42) at −1.25 eV. Within 1.5 eV of the Fermi level it is lowest (0.42) at +1.35 eV.", "The remaining notes are on the crystal's structure and ground state.", "The magnetic order is undecided, since the lowest states are too close to rank with confidence.", "In its magnetic order, a distortion strains the crystal by up to 0.3%, which is averaged out in the structure that is given."]}, "run_times": {"this_property": ["Our DFT code, r²SCAN single point with density of states (32 atoms, 112 k-points, 832-point k-mesh for the density of states, spin-polarised): 7.9 min on 16 vCPUs (AMD EPYC)."]}}